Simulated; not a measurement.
{"formula": "LiFePO4", "space_group": "Cmcm", "property": "Raman spectrum", "method": {"name": "harmonic modes at Γ, from force constants by displacements in r²SCAN+U", "program": "The DFT code, with our own scripts for the modes and their symmetries", "known_error": "In our tests on 11 magnets with a gap, ten of them with a U, half of 62 measured Raman lines were met within 1.2%, and nine in ten within 3.8%."}, "notes": ["Only a few kinds of bond are examined in naming a mode's motion, so it may also stretch others.", "Scattering by magnons is left out.", "The remaining notes are on the crystal's structure and ground state.", "The measured crystal that matches it was made under high pressure, and may be only metastable at normal pressure.", "A real form can lie above another if it is made at high pressure or temperature. DFT can also misrank two forms, as r²SCAN puts rutile above anatase, and hcp Co above bcc.", "In our tests on oxides, the gap in r²SCAN with a U missed measured ones by 0.5 eV on average, and was about as often too wide as too narrow.", "r²SCAN+U can choose the wrong magnetic order, or give one to a crystal that really has none."], "caution": "The crystal's structure or ground state is in some doubt; see the notes after the results.", "structure": {"cell": {"a": 5.588, "b": 8.252, "c": 6.15}, "sites": [["Li", "4c", 0, 0.3358, 0.25], ["Fe", "4a", 0, 0, 0], ["P", "4c", 0, 0.6494, 0.25], ["O", "8f", 0, 0.2458, 0.5449], ["O", "8g", 0.2217, 0.5349, 0.25]], "relaxed_in": "r²SCAN+U (U = 2.5 eV on Fe)", "starting_structure": "a measured one from the Crystallography Open Database"}, "values": {"lines_allowed_by_symmetry": 18, "strongest_line_cm-1": null, "strongest_line_percent_of_area": null, "strongest_line_efficiency_1e-9_per_cm_per_sr": null, "total_efficiency_1e-9_per_cm_per_sr": null, "lines": [{"frequency_cm-1": 129, "symmetry": "B3g", "kinetic_energy_and_motion": "O 59%, P 30%; shifts PO₄ groups"}, {"frequency_cm-1": 173, "symmetry": "B1g", "kinetic_energy_and_motion": "O 74%, Li 22%; turns PO₄ groups"}, {"frequency_cm-1": 227, "symmetry": "B1g", "kinetic_energy_and_motion": "O 60%, P 28%; shifts PO₄ groups"}, {"frequency_cm-1": 243, "symmetry": "B1g", "kinetic_energy_and_motion": "Li 65%, O 33%"}, {"frequency_cm-1": 249, "symmetry": "Ag", "kinetic_energy_and_motion": "O 63%, P 33%; shifts PO₄ groups"}, {"frequency_cm-1": 269, "symmetry": "B2g", "kinetic_energy_and_motion": "O 100%; turns PO₄ groups"}, {"frequency_cm-1": 351, "symmetry": "B3g", "kinetic_energy_and_motion": "O 84%; turns PO₄ groups"}, {"frequency_cm-1": 380, "symmetry": "Ag", "kinetic_energy_and_motion": "Li 83%, O 16%"}, {"frequency_cm-1": 428, "symmetry": "B2g", "kinetic_energy_and_motion": "O 100%; bends PO₄ groups"}, {"frequency_cm-1": 442, "symmetry": "Ag", "kinetic_energy_and_motion": "O 97%; bends PO₄ groups"}, {"frequency_cm-1": 459, "symmetry": "B3g", "kinetic_energy_and_motion": "Li 71%, O 28%"}, {"frequency_cm-1": 548, "symmetry": "B1g", "kinetic_energy_and_motion": "O 75%, P 25%; bends PO₄ groups"}, {"frequency_cm-1": 604, "symmetry": "Ag", "kinetic_energy_and_motion": "O 68%, P 22%; bends PO₄ groups"}, {"frequency_cm-1": 624, "symmetry": "B3g", "kinetic_energy_and_motion": "O 74%, P 16%; bends PO₄ groups"}, {"frequency_cm-1": 936, "symmetry": "B1g", "kinetic_energy_and_motion": "O 58%, P 42%; stretches P–O antisymmetrically"}, {"frequency_cm-1": 941, "symmetry": "Ag", "kinetic_energy_and_motion": "O 90%; stretches P–O"}, {"frequency_cm-1": 1017, "symmetry": "Ag", "kinetic_energy_and_motion": "O 65%, P 35%; stretches P–O antisymmetrically"}, {"frequency_cm-1": 1100, "symmetry": "B3g", "kinetic_energy_and_motion": "O 56%, P 44%; stretches P–O antisymmetrically"}], "optical_modes_by_where_symmetry_allows_them": {"Raman": "6Ag + 5B1g + 2B2g + 5B3g", "infrared": "6B1u + 7B2u + 5B3u", "neither Raman nor infrared": "3Au"}}, "ground_state": {"method": "r²SCAN+U", "program": "dft", "energy_above_hull_meV_per_atom": 12, "magnetic_order": "antiferromagnetic"}, "notes_on_the_results": {"notes": ["The lines' areas aren't calculated. The DFT code gives a magnet's only in a GGA, and in PBEsol without a U this one has no gap, or almost none.", "A separate calculation of its harmonic spectrum, by frozen waves, found no imaginary mode at its own wavevectors.", "The remaining notes are on the crystal's structure and ground state.", "The crystal lies 12 meV per atom above another structure of this formula, a measured one (COD 4001845) in space group Pnma.", "In rougher runs, whose k-points may differ, another magnetic order lies only 1.5 meV per Fe above the one that is given, and has a gap in r²SCAN+U that is about 0.6 eV narrower."]}, "run_times": {"this_property": ["r²SCAN+U finite-difference Γ-point phonons with their ground state (14 atoms, 60 k-points, spin-polarised): 6.2 min on 16 vCPUs (Intel Xeon).", "PBEsol single point (14 atoms, 60 k-points, spin-polarised): 9 s on 4 vCPUs (Intel Xeon).", "Together these used 99 vCPU-minutes."]}}